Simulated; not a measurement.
{"formula": "FeNiIr", "space_group": "Imm2", "property": "Mössbauer parameters", "of": {"nucleus": "193Ir"}, "method": {"name": "r²SCAN", "program": "dft", "known_error": "These runs use the DFT code's usual PAW data, as the ground state did."}, "notes": ["The hyperfine field rests on the calculated magnetic order, leaves out its orbital and dipolar parts, which can be as large, and isn't given as a value. It has hardly been tested at this nucleus, and may be several times off.", "Spin–orbit coupling is left out, which can move the gradients at and beside Ir. In our tests it moved some heavy elements' by next to nothing, and Bi's in Bi₂Se₃ by over half.", "The gradients are those of the magnetic state, whose order, uneven filling of the orbitals or slight distortion can give a site a gradient or an asymmetry that the structure's symmetry forbids.", "Where the asymmetry is near 1, the signs and Vzz's axis say little.", "A range runs over a site's atoms, which the magnetic state makes differ.", "The remaining notes are on the crystal's structure and ground state.", "r²SCAN puts the magnetic metals Cr, Fe and Co too low in energy beside many of their compounds, so one that has been made can seem unstable, most of all where that element is among its competing phases.", "A non-collinear magnetic order, of which none was calculated, may be lower.", "r²SCAN can give a metal moments that are too large, or that the real one lacks, and can choose the wrong order."], "caution": "The crystal's structure or ground state is in some doubt; see the notes after the results.", "values": {"sites": {"Ir": {"isomer_shift_mm_per_s": {"from": 0.73, "to": 0.86}, "quadrupole_splitting_mm_per_s": {"from": 1.01, "to": 1.46}, "Vzz_1e21_V_per_m2": {"from": 6.43, "to": 8.39}, "asymmetry": {"from": 0.29, "to": 0.91}, "Vzz_axis": "along b", "contact_hyperfine_field_T": null}}}, "structure": {"cell": {"a": 2.682, "b": 3.562, "c": 7.774}, "sites": [["Fe", "2a", 0, 0, 0], ["Ni", "2a", 0, 0, 0.3328], ["Ir", "2a", 0, 0, 0.6658]], "relaxed_in": "r²SCAN", "starting_structure": "a calculated one from the Alexandria database"}, "ground_state": {"method": "r²SCAN", "program": "dft", "energy_above_hull_meV_per_atom": 118, "magnetic_order": "antiferromagnetic"}, "notes_on_the_results": {"notes": ["The parameters are for atoms at rest. Velocities are for the γ ray of 73 keV. The splitting has the sign of eQVzz, for the ground level's tabulated quadrupole moment Q of +751 mb (Stone, IAEA, INDC(NDS)-0833, 2021).", "At Ir the calculation gives a contact hyperfine field of size 9.1 to 92.4 T.", "By Löwdin's projections in the DFT code, Ir's d orbitals hold 8.09 electrons, and dxy + dx²−y² − (dxz + dyz)/2 − dz² is −0.05, with z along the axis of Vzz. These counts move charge from anions to cations, so they compare only between sites with like neighbours, and to about 0.03 electron. A positive imbalance makes Vzz more positive, but uneven p orbitals, which aren't counted, often outweigh it.", "The isomer shift is against Ir metal, from the density at the nucleus by a straight line that is fitted to the measured shifts of 7 sites. So few sites make the known error itself unsure, and five of them are complex ions, which we calculated in salts of our own choice.", "The remaining notes are on the crystal's structure and ground state.", "In its magnetic order, a distortion strains the crystal by up to 0.2% and shifts atoms by up to 0.03 Å, which is averaged out in the structure that is given."]}, "run_times": {"this_property": ["r²SCAN single point with electric field gradients (12 atoms, 1,458 k-points, spin-polarised): 3.3 min on 16 vCPUs (Intel Xeon).", "r²SCAN single point with electric field gradients on a coarser k-mesh as a check (12 atoms, 720 k-points, spin-polarised): 2.2 min on 16 vCPUs (Intel Xeon).", "r²SCAN single point (12 atoms, 1,920 k-points, spin-polarised): 5.2 min on 16 vCPUs (AMD EPYC).", "Together these used 2.9 vCPU-hours."]}}